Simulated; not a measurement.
{"formula": "Ti6AuGa", "space_group": "Pm-3", "property": "Bader charges", "method": {"name": "r²SCAN, with Bader's analysis of the density", "program": "our DFT code", "known_error": "In our tests on over 100 crystals, our DFT code's and VASP's mean charges of an element differed by 0.01 e in the median, and by about 0.3 e at most, in perchlorates, where our DFT code's match a calculation with all the electrons."}, "notes": ["A Bader charge is not an oxidation state: in a salt it's usually smaller, and in an alloy it also counts how the atoms share the space.", "Our own script averages the atoms' charges, and gives any maximum of the density on a bond between two like atoms of a non-metal or metalloid to those atoms.", "Electrons between the atoms, as in an electride, count as an atom's unless the density has a maximum there.", "The values leave out spin–orbit coupling."], "caution": "The crystal's structure or ground state is in some doubt; see the notes after the results.", "structure": {"cell": {"a": 5.074}, "sites": [["Ti", "6f", 0.2486, 0, 0.5], ["Au", "1a", 0, 0, 0], ["Ga", "1b", 0.5, 0.5, 0.5]], "relaxed_in": "r²SCAN", "starting_structure": "a calculated one from the Open Quantum Materials Database"}, "values": {"mean_charges_e": {"Ti": 0.72, "Au": -2.55, "Ga": -1.75}, "mean_basin_volumes_Å3": {"Ti": 13.3, "Au": 27.5, "Ga": 23.4}}, "ground_state": {"method": "r²SCAN", "program": "our DFT code", "energy_above_hull_meV_per_atom": 0, "magnetic_order": "antiferromagnetic", "kind_of_order_is_decided_in_this_method": false}, "notes_on_the_results": {"notes": ["The remaining notes are on the crystal's structure and ground state.", "The magnetic order is undecided, since the lowest states are too close to rank with confidence. DFT often gives a metal weak moments that the real one lacks, so this one's may not be real."]}, "run_times": {"this_property": ["Our DFT code, r²SCAN single point with Bader charges (16 atoms, 432 k-points, spin-polarised): 38 s on 16 vCPUs (AMD EPYC)."]}}